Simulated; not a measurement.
{"formula": "AgRhO2", "space_group": "R-3m", "property": "electric field gradients and quadrupole couplings", "method": {"name": "r²SCAN", "program": "dft", "known_error": "In our tests on 74 crystals, 83 quadrupole couplings of various elements lay typically 10% from the measured ones, and within 25% four times in five, though small ones can be far off."}, "notes": ["The gradients are for atoms at rest. Vzz is the tensor's principal value of largest size. A coupling is the size of eQVzz/h, for the isotope's tabulated quadrupole moment Q (Stone, IAEA, INDC(NDS)-0833, 2021).", "The remaining notes are on the crystal's structure and ground state.", "r²SCAN puts Cu's and Ag's filled d levels too high, so such a compound's gap is typically 0.8 to 1.5 eV too narrow, and can close."], "values": {"sites": {"Ag": {"Vzz_1e21_V_per_m2": -16.4, "asymmetry": 0.0}, "Rh": {"Vzz_1e21_V_per_m2": 1.06, "asymmetry": 0.0}, "O": {"Vzz_1e21_V_per_m2": 1.25, "asymmetry": 0.0, "Vzz_axis": "along c (towards a neighbouring Ag)", "isotope": "17O", "quadrupole_coupling_size_MHz": 0.771, "highest_NQR_line_MHz": 0.231}}}, "structure": {"cell": {"a": 3.074, "c": 18.687}, "sites": [["Ag", "3a", 0, 0, 0], ["Rh", "3b", 0, 0, 0.5], ["O", "6c", 0, 0, 0.1126]], "relaxed_in": "r²SCAN", "starting_structure": "a calculated one from the Materials Project"}, "ground_state": {"method": "r²SCAN", "program": "dft", "energy_above_hull_meV_per_atom": 0, "magnetic_order": "none"}, "notes_on_the_results": {"notes": ["By Löwdin's projections, O's p orbital along the axis of Vzz holds 1.65 electrons, and the two across it 1.65 each on average. These counts move charge from anions to cations, so they compare only between sites with like neighbours, and to about 0.03 electron. So small an imbalance says little about the gradient."]}, "run_times": {"this_property": ["r²SCAN single point with electric field gradients (4 atoms, 800 k-points): 7 s on 4 vCPUs (AMD EPYC).", "r²SCAN single point (4 atoms, 800 k-points): 3 s on 4 vCPUs (AMD EPYC).", "Together these used 40 vCPU-seconds."]}}